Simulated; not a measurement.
{"formula": "La6AsSe2S3", "space_group": "C2/m", "property": "electric field gradients and quadrupole couplings", "method": {"name": "r²SCAN+rVV10", "program": "dft", "known_error": "In our tests on 74 crystals, 83 quadrupole couplings of various elements lay typically 10% from the measured ones, and within 25% four times in five, though small ones can be far off."}, "notes": ["The gradients are for atoms at rest. Vzz is the tensor's principal value of largest size. A coupling is the size of eQVzz/h, for the isotope's tabulated quadrupole moment Q (Stone, IAEA, INDC(NDS)-0833, 2021). A site's number counts its element's sites in the structure's order."], "caution": "Some of these results are doubtful; see the notes after them.", "values": {"sites": {"La1": {"Vzz_1e21_V_per_m2": 0.32, "asymmetry": 0.26, "isotope": "139La", "quadrupole_coupling_size_MHz": 1.59, "highest_NQR_line_MHz": 0.339}, "La2": {"Vzz_1e21_V_per_m2": -3.66, "asymmetry": 0.04, "isotope": "139La", "quadrupole_coupling_size_MHz": 18.2, "highest_NQR_line_MHz": 3.9}, "La3": {"Vzz_1e21_V_per_m2": 3.68, "asymmetry": 0.18, "isotope": "139La", "quadrupole_coupling_size_MHz": 18.3, "highest_NQR_line_MHz": 3.91}, "As": {"Vzz_1e21_V_per_m2": 0.74, "asymmetry": 0.71, "Vzz_axis": "at 52° to its shortest bond (to La)", "isotope": "75As", "quadrupole_coupling_size_MHz": 5.57, "highest_NQR_line_MHz": 3.01}, "Se": {"Vzz_1e21_V_per_m2": -0.68, "asymmetry": 0.75}, "S1": {"Vzz_1e21_V_per_m2": 0.46, "asymmetry": 0.05, "isotope": "33S", "quadrupole_coupling_size_MHz": 0.767, "highest_NQR_line_MHz": 0.384}, "S2": {"Vzz_1e21_V_per_m2": 0.23, "asymmetry": 0.82, "isotope": "33S", "quadrupole_coupling_size_MHz": 0.379, "highest_NQR_line_MHz": 0.209}}}, "structure": {"cell": {"a": 18.461, "b": 4.235, "c": 8.475, "beta": 103.35}, "sites": [["La", "4i", 0.1622, 0, 0.592], ["La", "4i", 0.1677, 0, 0.0733], ["La", "4i", 0.497, 0, 0.2521], ["As", "2a", 0, 0, 0], ["Se", "4i", 0.3322, 0, 0.665], ["S", "2c", 0, 0, 0.5], ["S", "4i", 0.333, 0, 0.1672]], "relaxed_in": "r²SCAN+rVV10", "starting_structure": "a calculated one from the Alexandria database"}, "ground_state": {"method": "r²SCAN+rVV10", "program": "dft", "energy_above_hull_meV_per_atom": 9, "magnetic_order": "none"}, "notes_on_the_results": {"notes": ["At As, a coarser mesh of k-points changes the gradient by 5%.", "By Löwdin's projections, As's p orbital along the axis of Vzz holds 1.31 electrons, and the two across it 1.31 each on average. These counts move charge from anions to cations, so they compare only between sites with like neighbours, and to about 0.03 electron. In our tests an imbalance of under 0.2 electron followed the gradient poorly.", "At La1, La2, La3, Se, S1 and S2, a coarser mesh of k-points may change the gradient by up to a quarter, or by 0.04 × 10²¹ V/m² where it is small.", "Where the asymmetry is near 1, Vzz's sign and axis say little."]}, "run_times": {"this_property": ["r²SCAN+rVV10 single point with electric field gradients, 2 runs (12 atoms): 19 s (288 k-points) and 27 s (600 k-points) on 16 vCPUs (AMD EPYC).", "r²SCAN+rVV10 single point (12 atoms, 288 k-points): 28 s on 16 vCPUs (AMD EPYC).", "Together these used 20 vCPU-minutes."]}}